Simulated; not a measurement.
{"formula": "Ag2CrF6", "space_group": "P4_2/mnm", "property": "magnetic moments under pressure", "method": {"name": "r²SCAN+U (U = 1 eV on Cr), from cells of slightly less and more volume with the shape and atoms relaxed, at 0 K", "program": "dft", "known_error": "In our tests of r²SCAN on three strongly magnetic metals, the net moment's fall with pressure was within 12% of the measured one in two of them, but three times too small in YFe₂, and in 29 crystals whose d ln m/d ln V was 1 or more, another meta-GGA found no magnetic order in half, and typically differed by a factor of two in the rest."}, "notes": ["The remaining notes are on the crystal's structure and ground state.", "r²SCAN+U can choose the wrong magnetic order, or give one to a crystal that really has none."], "caution": "Some of these results are doubtful; see the notes after them.", "values": {"log_moment_slope_with_log_volume": -0.56, "hydrostatic_bulk_modulus_GPa": 75.3}, "structure": {"cell": {"a": 4.976, "c": 10.218}, "sites": [["Ag", "4e", 0, 0, 0.3383], ["Cr", "2a", 0, 0, 0], ["F", "4f", 0.2669, 0.2669, 0], ["F", "8j", 0.3185, 0.3185, 0.3612]], "relaxed_in": "r²SCAN+U (U = 1 eV on Cr)", "starting_structure": "a calculated one from the Open Quantum Materials Database"}, "ground_state": {"method": "r²SCAN+U", "program": "dft", "energy_above_hull_meV_per_atom": 17, "magnetic_order": "ferrimagnetic"}, "notes_on_the_results": {"notes": ["With 2% less and more volume (steps of 0.02 in ln V), and the shape and atoms relaxed, in the same magnetic order, the pressure changes by +1.60 and −1.41 GPa, which is a bulk modulus of 75.3 GPa. Each 1% of volume changes a by 0.45% and c by 0.09%.", "The integral of the spin density's size, which is 0.41 μB per atom, changes by +0.97% when squeezed and by −1.26% when stretched, so d ln m/d ln V is −0.56. The net moment doesn't change.", "Its elastic constants didn't settle whether the structure is mechanically stable, and these results are for it with its symmetry kept.", "The remaining notes are on the crystal's structure and ground state.", "The crystal comes out as a metal with its U, which suits insulators: a U favours moments, and an order of charges or orbitals that would open a gap can be missed."]}, "run_times": {"this_property": ["r²SCAN+U relaxation in a fixed cell, 5 runs (18 atoms, 384 k-points, spin-polarised): from 28 s (2 steps) to 67 s (4 steps) on 16 vCPUs (Intel Xeon), summing to 4.0 min."]}}